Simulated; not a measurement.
{"material": "Ru(0001) on Nb-ended NbB₂(0001) (aluminium diboride structure)", "family": "metal films on borides", "design": {"metal": "Ru(0001)", "substrate": "NbB2(0001):Nb"}, "interface": "Ru(0001) on Nb-ended NbB₂(0001) (aluminium diboride structure)", "metal_structure": "hcp", "model": "A clean film on a clean face, at 0 K. It is strained to a common cell with at least six of its atoms to a layer, and never to a smaller one or a multiple of that, even where the two lattices match, so it usually meets the face at many different sites. The work of adhesion is the work to part them, or twice the metal's surface energy if that is less. The contact angle follows from it by the Young–Dupré equation.", "method": "r²SCAN+rVV10 with PAW at 450 eV, in the DFT code. The learned potential PET-MAD searched for the face's reconstruction and the film's placing, and DFT relaxed the lowest that it found, with the ceramic's lower half held and the film's outer layers rigid. There is no dipole correction. Each material's crystal and surface energy, and an insulator's band edges, were calculated once beforehand, and aren't among this design's timed runs.", "check_against_measurements": {"summary": "The work of adhesion was compared with published wetting, mostly read at second hand (Samsonov 1973, Passerone 2006 and 2007, and others). Nearly all is of liquid drops, whose works were divided by 0.78, the median ratio of the liquids' measured tensions to the calculated surface energies. On 18 pairs, changes were 1.21 J/m² off, against 1.36 for predicting none. All 18 were calculated to wet fully, though 13 were measured at over 90°, perhaps on oxidised faces. Each value is then twice the metal's surface energy, whatever the substrate. With one disputed pair, Cu on TiB₂, the method is no better than predicting no change. The height is unchecked. Those pairs are all on TiB₂, ZrB₂ and HfB₂, so the other borides are unchecked, as are films of Sb, Bi and compounds.", "properties": {"work of adhesion": {"bar": "missed, with an error in a change of 1.21 J/m² where at most 0.45 was allowed, and 55% of signs right where 80% were needed", "least_change_taken_as_resolved": "1.3 J/m²"}}}, "work_of_adhesion_J_per_m2": 6.02, "work_to_part_J_per_m2": 6.02, "work_to_part_before_sides_relax_J_per_m2": 6.42, "work_to_part_by_PET_MAD_J_per_m2": 5.14, "given_back_as_sides_relax_J_per_m2": {"film": 0.22, "ceramic": 0.17}, "contact_angle_degrees": 31, "metal_surface_energy_J_per_m2": 3.24, "ceramic_surface_energy_mean_of_both_faces_J_per_m2": 3.32, "first_layer_above_highest_ceramic_atom_angstrom": 2.24, "first_layer_to_nearest_ceramic_atom": {"Ru–B": {"least_angstrom": 3.86, "mean_angstrom": 3.94, "film_atoms": 9, "film_atoms_near_the_least": 9, "near_means_within_angstrom": 0.35}, "Ru–Nb": {"least_angstrom": 2.44, "mean_angstrom": 2.58, "film_atoms": 9, "film_atoms_near_the_least": 9, "near_means_within_angstrom": 0.35}}, "in_the_top_angstrom_of_a_cell_of_the_bare_face": "1 Nb", "area_angstrom2": 58.2, "film_principal_strains": [0.0141, 0.0141], "angle_as_laid_between_film_shortest_in_plane_bond_and_face_shortest_repeat_degrees": 19.1, "k_mesh": [4, 4, 1], "structure_relaxed_by_PET_MAD": {"cell_angstrom": [[-6.199, -5.369, 0.0], [1.55, -8.053, 0.0], [0.0, 0.0, 27.893]], "elements": ["B", "B", "B", "B", "B", "B", "B", "B", "B", "B", "B", "B", "B", "B", "Nb", "Nb", "Nb", "Nb", "Nb", "Nb", "Nb", "B", "B", "B", "B", "B", "B", "B", "B", "B", "B", "B", "B", "B", "B", "Nb", "Nb", "Nb", "Nb", "Nb", "Nb", "Nb", "B", "B", "B", "B", "B", "B", "B", "B", "B", "B", "B", "B", "B", "B", "Nb", "Nb", "Nb", "Nb", "Nb", "Nb", "Nb", "Ru", "Ru", "Ru", "Ru", "Ru", "Ru", "Ru", "Ru", "Ru", "Ru", "Ru", "Ru", "Ru", "Ru", "Ru", "Ru", "Ru", "Ru", "Ru", "Ru", "Ru", "Ru", "Ru", "Ru", "Ru", "Ru", "Ru", "Ru", "Ru", "Ru", "Ru", "Ru", "Ru", "Ru", "Ru", "Ru"], "positions_angstrom": [[-3.1, -8.948, 5.5], [-4.65, -6.264, 5.5], [-1.55, -6.264, 5.5], [-3.1, -3.58, 5.5], [-0.0, -3.58, 5.5], [-0.0, -8.948, 5.5], [-4.65, -11.633, 5.5], [-1.55, -9.843, 5.5], [-3.1, -7.159, 5.5], [0.0, -7.159, 5.5], [-1.55, -4.474, 5.5], [-4.65, -9.843, 5.5], [0.0, -1.79, 5.5], [-4.65, -4.474, 5.5], [-3.1, -10.738, 7.157], [-4.65, -8.054, 7.157], [-1.55, -8.054, 7.157], [-3.1, -5.369, 7.157], [0.0, -5.369, 7.157], [-1.55, -2.685, 7.157], [0.0, -0.0, 7.157], [-3.1, -8.948, 8.788], [-4.65, -6.264, 8.788], [-1.55, -6.264, 8.788], [-3.1, -3.579, 8.788], [0.0, -3.579, 8.788], [0.0, -8.948, 8.788], [-4.65, -11.633, 8.788], [-1.55, -9.843, 8.788], [-3.1, -7.158, 8.788], [0.0, -7.158, 8.788], [-1.55, -4.474, 8.788], [-4.65, -9.843, 8.788], [0.0, -1.79, 8.788], [-4.65, -4.474, 8.788], [-3.101, -10.734, 10.46], [-4.652, -8.05, 10.456], [-1.549, -8.052, 10.463], [-3.097, -5.366, 10.461], [0.006, -5.366, 10.457], [-1.548, -2.687, 10.458], [0.001, -0.001, 10.459], [-3.108, -8.937, 12.152], [-4.655, -6.257, 12.132], [-1.54, -6.261, 12.146], [-3.102, -3.584, 12.131], [0.001, -3.581, 12.167], [-0.003, -8.957, 12.151], [-4.64, -11.631, 12.136], [-1.554, -9.838, 12.133], [-3.098, -7.154, 12.135], [0.003, -7.164, 12.131], [-1.537, -4.481, 12.15], [-4.649, -9.829, 12.154], [-0.011, -1.795, 12.147], [-4.651, -4.471, 12.156], [-3.086, -10.714, 13.74], [-4.655, -7.98, 13.751], [-1.545, -8.048, 13.727], [-3.091, -5.373, 13.729], [0.058, -5.418, 13.748], [-1.605, -2.716, 13.747], [-0.015, -0.008, 13.75], [-6.136, -12.983, 15.97], [-6.736, -10.276, 16.094], [-5.472, -15.663, 16.066], [-4.098, -11.319, 16.02], [-4.546, -8.698, 16.114], [-3.462, -13.946, 16.009], [-8.129, -14.883, 15.967], [-8.745, -12.188, 15.972], [-7.691, -17.481, 15.997], [-5.072, -14.187, 18.145], [-5.628, -11.538, 18.143], [-6.107, -8.866, 18.172], [-3.008, -12.455, 18.128], [-3.479, -9.813, 18.152], [-4.043, -7.114, 18.138], [-7.105, -16.02, 18.133], [-7.66, -13.356, 18.134], [-8.224, -10.684, 18.142], [-6.108, -13.052, 20.265], [-6.624, -10.367, 20.265], [-5.591, -15.736, 20.265], [-4.041, -11.262, 20.265], [-4.558, -8.578, 20.265], [-3.525, -13.946, 20.265], [-8.174, -14.841, 20.265], [-8.691, -12.157, 20.265], [-7.658, -17.526, 20.265], [-5.074, -14.245, 22.393], [-5.591, -11.56, 22.393], [-6.108, -8.876, 22.393], [-3.008, -12.455, 22.393], [-3.525, -9.771, 22.393], [-4.041, -7.086, 22.393], [-7.141, -16.034, 22.393], [-7.658, -13.35, 22.393], [-8.174, -10.666, 22.393]]}, "structure_relaxed_by_DFT": {"cell_angstrom": [[-6.199, -5.369, 0.0], [1.55, -8.053, 0.0], [0.0, 0.0, 27.893]], "elements": ["B", "B", "B", "B", "B", "B", "B", "B", "B", "B", "B", "B", "B", "B", "Nb", "Nb", "Nb", "Nb", "Nb", "Nb", "Nb", "B", "B", "B", "B", "B", "B", "B", "B", "B", "B", "B", "B", "B", "B", "Nb", "Nb", "Nb", "Nb", "Nb", "Nb", "Nb", "B", "B", "B", "B", "B", "B", "B", "B", "B", "B", "B", "B", "B", "B", "Nb", "Nb", "Nb", "Nb", "Nb", "Nb", "Nb", "Ru", "Ru", "Ru", "Ru", "Ru", "Ru", "Ru", "Ru", "Ru", "Ru", "Ru", "Ru", "Ru", "Ru", "Ru", "Ru", "Ru", "Ru", "Ru", "Ru", "Ru", "Ru", "Ru", "Ru", "Ru", "Ru", "Ru", "Ru", "Ru", "Ru", "Ru", "Ru", "Ru", "Ru", "Ru", "Ru"], "positions_angstrom": [[-3.1, -8.948, 5.5], [-4.65, -6.264, 5.5], [-1.55, -6.264, 5.5], [-3.1, -3.58, 5.5], [-0.0, -3.58, 5.5], [-0.0, -8.948, 5.5], [-4.65, -11.633, 5.5], [-1.55, -9.843, 5.5], [-3.1, -7.159, 5.5], [0.0, -7.159, 5.5], [-1.55, -4.474, 5.5], [-4.65, -9.843, 5.5], [0.0, -1.79, 5.5], [-4.65, -4.474, 5.5], [-3.1, -10.738, 7.157], [-4.65, -8.054, 7.157], [-1.55, -8.054, 7.157], [-3.1, -5.369, 7.157], [0.0, -5.369, 7.157], [-1.55, -2.685, 7.157], [0.0, -0.0, 7.157], [-3.1, -8.948, 8.788], [-4.65, -6.264, 8.788], [-1.55, -6.264, 8.788], [-3.1, -3.579, 8.788], [0.0, -3.579, 8.788], [0.0, -8.948, 8.788], [-4.65, -11.633, 8.788], [-1.55, -9.843, 8.788], [-3.1, -7.158, 8.788], [0.0, -7.158, 8.788], [-1.55, -4.474, 8.788], [-4.65, -9.843, 8.788], [0.0, -1.79, 8.788], [-4.65, -4.474, 8.788], [-3.1, -10.733, 10.438], [-4.653, -8.051, 10.436], [-1.548, -8.051, 10.442], [-3.095, -5.367, 10.438], [0.006, -5.365, 10.436], [-1.547, -2.688, 10.436], [0.001, -0.001, 10.438], [-3.104, -8.937, 12.126], [-4.65, -6.253, 12.098], [-1.537, -6.259, 12.125], [-3.1, -3.583, 12.098], [0.004, -3.578, 12.145], [0.001, -8.956, 12.126], [-4.637, -11.632, 12.102], [-1.55, -9.841, 12.102], [-3.096, -7.152, 12.104], [0.006, -7.16, 12.1], [-1.536, -4.48, 12.126], [-4.645, -9.829, 12.128], [-0.008, -1.79, 12.12], [-4.647, -4.47, 12.132], [-3.074, -10.712, 13.723], [-4.645, -7.965, 13.718], [-1.541, -8.049, 13.703], [-3.096, -5.382, 13.712], [0.068, -5.425, 13.717], [-1.613, -2.714, 13.717], [-0.017, 0.004, 13.729], [-6.155, -13.005, 15.929], [-6.745, -10.294, 16.031], [-5.488, -15.691, 16.007], [-4.101, -11.348, 15.973], [-4.584, -8.712, 16.043], [-3.465, -13.955, 15.964], [-8.147, -14.883, 15.929], [-8.754, -12.205, 15.93], [-7.721, -17.488, 15.958], [-5.09, -14.22, 18.11], [-5.64, -11.563, 18.109], [-6.128, -8.882, 18.13], [-3.026, -12.468, 18.089], [-3.514, -9.808, 18.117], [-4.054, -7.126, 18.105], [-7.134, -16.029, 18.103], [-7.676, -13.366, 18.1], [-8.224, -10.689, 18.108], [-6.126, -13.065, 20.189], [-6.642, -10.38, 20.189], [-5.609, -15.749, 20.189], [-4.059, -11.275, 20.189], [-4.576, -8.591, 20.189], [-3.543, -13.96, 20.189], [-8.192, -14.854, 20.189], [-8.709, -12.17, 20.189], [-7.676, -17.539, 20.189], [-5.093, -14.258, 22.316], [-5.609, -11.574, 22.316], [-6.126, -8.889, 22.316], [-3.026, -12.468, 22.316], [-3.543, -9.784, 22.316], [-4.059, -7.1, 22.316], [-7.159, -16.048, 22.316], [-7.676, -13.363, 22.316], [-8.192, -10.679, 22.316]]}, "run_times": ["search of a film's placings with PET-MAD (99 atoms): 35 s on 16 vCPUs (Intel Xeon).", "r²SCAN+rVV10 relaxation of a slab, 5 runs (36 to 99 atoms): 40 to 305 s each on 16 vCPUs (AMD EPYC, Intel Xeon)."]}